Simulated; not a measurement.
{"formula": "Na2CaZrSi2O7F2", "space_group": "P2_1/c", "property": "point defect", "of": {"defect": "interstitial H"}, "method": {"name": "HSE06 supercell at one k-point, with the atoms held where r²SCAN left them after a search in PBEsol, and corrected for its size", "program": "VASP 6.6.1, with our DFT code for the band gap and the permittivities, and pydefect 0.10.1 for the correction", "known_error": "Hydrogen's levels were 0.09 eV from measured ones on average in eight semiconductors, though in wide gaps it came out deep where a shallow state is also seen."}, "notes": ["Charges from +1 to −1 were calculated, in a supercell of 120 atoms whose images lie 12.4 Å apart. There, at one mean-value k-point, away from Γ, VASP relaxed 13 defect structures with PBEsol, and then, with r²SCAN, the best at each charge that the defect held. A relaxation stops, often at its first step in the second functional, once it is predicted to gain under 4 meV more in the first or 8 meV in the second, and that gain is counted. One that runs out of steps may have up to 50 meV left. The size correction (after Kumagai and Oba) uses a static permittivity of 7.4 to 13.1 by axis.", "Only its likeliest places were calculated, so a lower one may have been missed. Only the nearest neighbours are listed, so longer bonds may be left out.", "The remaining notes are on the crystal's structure and ground state.", "The gap in r²SCAN is typically 20 to 30% too narrow, by our tests."], "caution": "Some of these results are doubtful; see the notes after them.", "structure": {"cell": {"a": 7.276, "b": 10.495, "c": 10.018, "beta": 89.93}, "sites": [["Na", "4e", 0.1139, 0.0743, 0.1182], ["Na", "4e", 0.3721, 0.5648, 0.3781], ["Ca", "4e", 0.1278, 0.7017, 0.1076], ["Zr", "4e", 0.3735, 0.197, 0.3892], ["Si", "4e", 0.097, 0.1193, 0.6697], ["Si", "4e", 0.3457, 0.6203, 0.8345], ["O", "4e", 0.1253, 0.6507, 0.8382], ["O", "4e", 0.1343, 0.5194, 0.226], ["O", "4e", 0.1625, 0.143, 0.5156], ["O", "4e", 0.1666, 0.2363, 0.7648], ["O", "4e", 0.381, 0.0245, 0.2861], ["O", "4e", 0.4126, 0.6464, 0.9859], ["O", "4e", 0.4221, 0.7285, 0.7333], ["F", "4e", 0.1331, 0.611, 0.5168], ["F", "4e", 0.3742, 0.1267, 0.9879]], "relaxed_in": "r²SCAN", "starting_structure": "a measured one from the Crystallography Open Database"}, "values": {"host_band_gap_eV": 6.73, "stable_charges": [1, -1], "transition_levels": [{"charges": "+1/-1", "above_valence_band_eV": 4.6, "below_conduction_band_eV": 2.13}]}, "ground_state": {"method": "r²SCAN", "program": "our DFT code", "energy_above_hull_meV_per_atom": 0, "magnetic_order": "none"}, "notes_on_the_results": {"notes": ["VASP then ran HSE06 on three of the defect's structures and on the perfect cell, with the atoms held. Those are the states that were stable in r²SCAN or might become so, and the hybrid hasn't tested any other charge. The valence-band top is the perfect cell's highest level, moved by r²SCAN's step from its k-point to the true top, and the gap of 6.7 eV is HSE06's by our DFT code.", "As the Fermi level rises through the gap, the defect's charge goes from +1 to −1. (+1/−1) lies 4.60 eV above the valence-band top and 2.13 eV below the conduction-band bottom. It takes more than one electron at once (negative U), and there the charge 0 lies 1.38 eV higher.", "Counting from the valence-band top, the study from r²SCAN's energies, in the same gap, has (+1/−1) at 4.51 eV.", "At a charge of +1, it has 1 O at 1.00 Å. At a charge of −1, it has 1 Si at 1.57 Å.", "HSE06 often makes so wide a gap too narrow, by a few tenths of an eV or, in the widest, by over 2 eV, so levels may lie further from one edge or both than is given, and one just inside the true gap may be missed."]}, "run_times": {"this_property": ["Our DFT code, r²SCAN single point (60 atoms, 16 k-points): 8 s on 16 vCPUs (AMD EPYC).", "Our DFT code, HSE06 single point with band energies (60 atoms, 12 k-points, bands at 3 k-points): 5.2 min on 32 vCPUs (Intel Xeon).", "Our DFT code, r²SCAN single point with band energies (60 atoms, 36 k-points, bands at 4 k-points): 39 s on 16 vCPUs (Intel Xeon).", "Our DFT code, r²SCAN DFPT Γ-point phonons, permittivity and Born charges with their ground state (60 atoms, 16 k-points, further k-points of its own for the field's response): 7.2 min on 16 vCPUs (Intel Xeon).", "pydefect, finite-size charge corrections, 15 runs: 2 to 4 s each on 4 vCPUs, summing to 34 s.", "Its runs, timed or not, include those on the perfect crystal, and the semilocal search for the defect's structures."]}}